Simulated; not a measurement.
{"material": "amorphous SiO₂/largely crystalline HfO₂ with an oxide layer of 75% W and 25% Ce", "family": "dipole layers between amorphous silica and largely crystalline hafnia", "design": {"dopant": "W", "codopant": "Ce", "share": 25}, "added_cations_1e14_per_cm2": {"Ce": 1.81, "W": 5.44}, "method": "Learned potentials made this structure. NEP89 quenched the two films, and PET-MAD relaxed them, and then, with every mass set to 25 u, melted the middle of the stack at 5000 K, held it at 3200 K for 4.5 ps, cooled it to 1400 K in 9 ps and then to 100 K, and relaxed it. r²SCAN at 500 eV (PAW, Γ point, dipole correction) then relaxed it for up to 12 steps, towards 0.12 eV/Å. Atoms tagged 0 stayed where the potentials put them, and those tagged 2 moved as one body. The undoped stacks' and crystalline oxides' values were calculated beforehand in the DFT code, with the same PAW files. A threshold shift is the vacuum step of a blank, which is the same stack with a layer of HfO₂, less this stack's.", "check_against_measurements": "This method missed its check: for six elements, differences between mean shifts were 0.32 V off, where 0.25 was allowed and predicting no change gives 0.44. That supports a large change's direction, and not its size. The other quantities are unchecked. No measured shift was compared for Ce. No measured shift was compared for W.", "limits": "There is no silicon channel, gate metal or fixed charge, and the layer was put at the interface by hand. The potentials have no explicit long-range electrostatics. PET-MAD's energies favour large dipoles more than r²SCAN's do, so it probably exaggerates differences between layers. The slab's free faces can set its gap. The melt's height is fixed by an assumed volume for each oxide, which the added thickness mostly repeats.", "note": "This is one small glass. Its step scatters from glass to glass by 0.6 to 1.2 V, depending on the layer, so only the mean of many is a prediction. A state's shares are as the DFT code divides it among the atoms, and another division would give other shares.", "zero_of_the_shifts": "The blank only adds HfO₂ to HfO₂, which should shift nothing, yet its vacuum step lies 0.26 ± 0.05 V from that of the stack with no layer, for an unknown cause. So the zero of these shifts is unsure by about that much, and those from the blank were mostly more negative than the measured ones.", "threshold_shift_of_all_cells_V": {"mean": -0.38, "standard_error": 0.066, "cells": 123, "mean_from_the_stack_with_no_layer": -0.108}, "r2SCAN": {"vacuum_step_hafnia_less_silica_eV": 0.112, "slab_gap_eV": 0.456, "highest_filled_state_shares": {"Si": 0.0, "O": 0.94, "Hf": 0.02, "W": 0.01, "Ce": 0.02}, "lowest_empty_state_shares": {"Si": 0.0, "O": 0.04, "Hf": 0.0, "W": 0.0, "Ce": 0.96}, "threshold_shift_V": -1.964, "largest_force_left_eV_per_angstrom": 0.401, "dopants": {"Ce": {"effective_coordination_number": 4.1, "oxygen_bond_angstrom": 2.153, "share_of_its_oxygens_on_Si": 0.22, "share_of_its_oxygens_on_Hf": 0.22}, "W": {"effective_coordination_number": 4.47, "oxygen_bond_angstrom": 1.825, "share_of_its_oxygens_on_Si": 0.04, "share_of_its_oxygens_on_Hf": 0.58}}, "Si_O_Si_bridges": 45, "oxygens_on_one_Si": 6, "O_O_bonds": 0}, "structure_from_the_learned_potentials": {"cell_angstrom": [10.5, 10.5, 30.0], "elements": "Si Si Si O O O O O Si O O O O O O O O O Si O Si O O O Si O O O O O Si O Si O O Si Si O Si Si Si O O O Si O O O Si O O Si O Si Si O O O O O O O O Si O O O Si Si O Si Si Hf O O Hf Hf O Hf O O O O O O Hf O Hf O Hf Hf O O Hf Hf O O O O Hf O O Hf O O O O Hf Hf Hf O Hf O O O O O Hf O O O O O Hf O Hf Hf O Hf O O O Hf O Hf O O O O O Hf O O O O O W O W O O O O W O O Ce O O O Ce O O O W O O O W O O W O O", "tags": "101000110010010110110100101010110101100011110110011011010001100101011000122122212221121222221212122211121121112211112121112121221111222221211121111111111111111111111111111111", "positions_angstrom": [[4.527, 8.222, 11.102], [5.356, 6.507, 5.637], [5.704, 1.295, 8.832], [4.18, 5.397, 5.476], [1.628, 4.806, 5.404], [1.114, 8.47, 7.571], [5.025, 1.55, 10.262], [4.925, 4.218, 12.536], [8.049, 5.33, 5.849], [6.78, 2.412, 8.302], [0.447, 1.64, 12.192], [6.089, 2.103, 5.785], [2.906, 4.525, 7.7], [3.166, 1.247, 12.091], [0.042, 10.028, 5.772], [9.852, 2.265, 14.577], [4.809, 6.886, 11.993], [6.75, 5.894, 5.044], [2.907, 5.594, 8.95], [4.972, 9.73, 11.62], [1.043, 8.726, 5.979], [5.331, 8.034, 9.657], [2.514, 9.02, 5.42], [9.442, 9.755, 8.105], [0.536, 1.804, 9.248], [4.476, 9.098, 7.323], [2.925, 8.189, 10.846], [7.927, 3.803, 6.357], [1.538, 9.789, 12.323], [8.487, 1.21, 6.554], [0.391, 4.667, 10.0], [1.615, 0.865, 10.025], [0.017, 8.71, 8.729], [0.408, 4.656, 11.574], [3.513, 2.834, 5.763], [1.687, 0.771, 11.68], [9.403, 1.75, 11.644], [0.571, 7.324, 5.318], [4.574, 1.642, 6.136], [4.758, 7.742, 8.157], [5.554, 3.071, 13.539], [9.58, 1.676, 9.972], [6.561, 10.428, 8.937], [5.636, 1.624, 12.753], [0.358, 5.767, 5.757], [1.008, 3.33, 9.356], [0.495, 8.965, 10.217], [5.62, 6.753, 7.22], [9.351, 6.058, 8.283], [2.636, 5.461, 12.683], [9.37, 4.954, 9.452], [4.083, 9.208, 5.742], [3.822, 5.169, 10.245], [1.01, 5.631, 12.738], [9.804, 0.37, 6.976], [9.464, 7.495, 9.002], [4.896, 7.964, 5.018], [0.142, 5.61, 7.378], [4.504, 1.344, 7.741], [4.523, 2.718, 14.795], [8.222, 0.337, 16.108], [0.369, 1.413, 7.681], [4.37, 0.25, 5.318], [4.044, 5.404, 11.886], [9.456, 5.36, 5.022], [1.421, 5.848, 9.553], [3.315, 7.041, 8.323], [1.446, 8.441, 11.463], [4.691, 0.882, 11.702], [8.207, 6.273, 7.169], [3.06, 4.377, 6.077], [7.349, 2.369, 6.766], [8.892, 3.994, 13.981], [9.894, 5.263, 24.926], [6.397, 8.07, 24.981], [8.116, 10.302, 20.816], [1.147, 9.221, 24.55], [9.896, 0.013, 24.927], [8.145, 3.97, 24.555], [8.001, 5.838, 13.514], [1.146, 7.751, 23.16], [1.144, 5.226, 22.968], [2.894, 5.263, 24.922], [0.153, 5.175, 13.985], [8.186, 1.249, 19.387], [2.896, 1.387, 23.452], [2.958, 3.798, 21.046], [8.148, 9.22, 24.555], [6.393, 2.82, 24.982], [6.395, 1.384, 23.457], [1.145, 3.971, 24.55], [8.143, 2.499, 23.168], [9.761, 5.748, 18.186], [2.896, 6.637, 23.452], [8.211, 5.134, 20.822], [4.654, 10.476, 22.969], [6.422, 1.115, 21.27], [2.897, 8.073, 24.977], [4.651, 5.227, 22.97], [4.646, 3.971, 24.552], [3.326, 7.01, 17.749], [9.896, 6.368, 21.235], [1.104, 10.205, 20.808], [8.146, 7.75, 23.166], [9.739, 9.089, 20.696], [4.578, 5.287, 16.034], [8.145, 5.224, 22.972], [2.9, 7.725, 19.702], [10.129, 7.574, 19.275], [2.776, 2.436, 19.473], [4.648, 7.751, 23.164], [9.893, 1.385, 23.455], [2.867, 9.167, 21.183], [1.132, 3.653, 19.288], [4.932, 0.199, 16.157], [6.466, 6.409, 21.366], [8.145, 10.474, 22.972], [6.559, 2.413, 19.447], [6.395, 5.261, 24.929], [9.88, 1.092, 21.296], [1.312, 6.41, 19.461], [6.506, 5.019, 17.986], [1.144, 10.476, 22.968], [9.978, 2.423, 19.592], [9.899, 8.072, 24.978], [4.579, 10.44, 20.872], [4.649, 9.221, 24.553], [1.143, 2.5, 23.161], [1.142, 4.988, 20.839], [8.689, 3.999, 16.113], [2.886, 1.158, 21.272], [4.687, 1.504, 19.49], [6.397, 6.634, 23.456], [4.646, 2.501, 23.162], [9.895, 6.636, 23.454], [6.396, 0.011, 24.931], [2.897, 0.013, 24.92], [4.108, 4.406, 18.795], [2.894, 2.823, 24.976], [7.965, 6.542, 16.335], [4.59, 4.974, 20.907], [2.919, 6.361, 21.352], [9.896, 2.822, 24.979], [1.275, 8.873, 19.233], [8.931, 8.43, 14.459], [9.854, 3.857, 21.102], [6.321, 7.826, 19.802], [4.803, 6.599, 19.733], [7.663, 7.583, 13.621], [8.524, 0.391, 11.845], [0.797, 7.212, 12.251], [8.753, 3.079, 12.181], [7.306, 9.283, 19.061], [9.825, 1.184, 16.02], [9.383, 8.48, 17.635], [6.313, 8.018, 14.654], [7.849, 9.596, 10.378], [1.183, 1.139, 19.416], [3.174, 2.118, 17.373], [6.945, 3.452, 14.156], [7.631, 8.788, 16.719], [6.403, 9.001, 21.277], [7.968, 6.845, 19.548], [8.299, 3.788, 19.114], [8.269, 5.151, 17.382], [5.972, 7.477, 17.828], [0.596, 0.061, 15.837], [4.667, 8.999, 19.461], [4.673, 1.869, 16.436], [10.06, 2.097, 17.54], [6.335, 3.892, 20.81], [4.703, 5.836, 17.645], [7.475, 8.161, 11.867], [6.092, 2.394, 17.403]]}, "structure_after_r2SCAN": {"cell_angstrom": [10.5, 10.5, 30.0], "elements": "Si Si Si O O O O O Si O O O O O O O O O Si O Si O O O Si O O O O O Si O Si O O Si Si O Si Si Si O O O Si O O O Si O O Si O Si Si O O O O O O O O Si O O O Si Si O Si Si Hf O O Hf Hf O Hf O O O O O O Hf O Hf O Hf Hf O O Hf Hf O O O O Hf O O Hf O O O O Hf Hf Hf O Hf O O O O O Hf O O O O O Hf O Hf Hf O Hf O O O Hf O Hf O O O O O Hf O O O O O W O W O O O O W O O Ce O O O Ce O O O W O O O W O O W O O", "tags": "101000110010010110110100101010110101100011110110011011010001100101011000122122212221121222221212122211121121112211112121112121221111222221211121111111111111111111111111111111", "positions_angstrom": [[4.525, 8.318, 11.07], [5.356, 6.507, 5.637], [5.689, 1.323, 8.854], [4.18, 5.397, 5.476], [1.628, 4.806, 5.404], [1.114, 8.47, 7.571], [4.999, 1.626, 10.264], [4.966, 4.302, 12.456], [8.049, 5.33, 5.849], [6.78, 2.412, 8.302], [0.434, 1.738, 12.192], [6.089, 2.103, 5.785], [2.906, 4.525, 7.7], [3.159, 1.304, 12.106], [0.042, 10.028, 5.772], [9.918, 2.684, 14.525], [4.781, 6.985, 11.961], [6.75, 5.894, 5.044], [2.898, 5.6, 8.946], [4.991, 9.813, 11.597], [1.043, 8.726, 5.979], [5.33, 8.075, 9.64], [2.514, 9.02, 5.42], [9.442, 9.755, 8.105], [0.513, 1.8, 9.255], [4.476, 9.098, 7.323], [2.927, 8.354, 10.787], [7.927, 3.803, 6.357], [1.487, 9.873, 12.328], [8.487, 1.21, 6.554], [0.384, 4.693, 10.021], [1.62, 0.911, 10.042], [0.017, 8.71, 8.729], [0.487, 4.695, 11.589], [3.513, 2.834, 5.763], [1.675, 0.852, 11.698], [9.388, 1.878, 11.661], [0.571, 7.324, 5.318], [4.574, 1.642, 6.136], [4.758, 7.742, 8.157], [5.567, 3.18, 13.49], [9.558, 1.599, 9.992], [6.576, 10.474, 9.043], [5.618, 1.705, 12.762], [0.358, 5.767, 5.757], [0.934, 3.336, 9.362], [0.451, 9.047, 10.212], [5.62, 6.753, 7.22], [9.351, 6.058, 8.283], [2.671, 5.541, 12.702], [9.361, 4.978, 9.472], [4.083, 9.208, 5.742], [3.81, 5.209, 10.242], [1.052, 5.738, 12.719], [9.804, 0.37, 6.976], [9.481, 7.493, 8.997], [4.896, 7.964, 5.018], [0.142, 5.61, 7.378], [4.504, 1.344, 7.741], [4.487, 2.954, 14.735], [8.163, 0.84, 15.876], [0.369, 1.413, 7.681], [4.37, 0.25, 5.318], [4.055, 5.49, 11.869], [9.456, 5.36, 5.022], [1.408, 5.858, 9.525], [3.315, 7.041, 8.323], [1.452, 8.549, 11.434], [4.684, 0.952, 11.71], [8.207, 6.273, 7.169], [3.06, 4.377, 6.077], [7.349, 2.369, 6.766], [8.837, 4.287, 13.854], [9.668, 6.0, 24.801], [6.171, 8.807, 24.856], [7.902, 11.038, 20.712], [0.921, 9.958, 24.425], [9.67, 0.75, 24.802], [7.918, 4.708, 24.43], [7.92, 6.096, 13.48], [0.92, 8.489, 23.035], [0.918, 5.964, 22.843], [2.668, 6.001, 24.796], [0.13, 5.406, 13.949], [7.965, 1.971, 19.268], [2.67, 2.125, 23.326], [2.733, 4.528, 20.908], [7.922, 9.958, 24.429], [6.166, 3.558, 24.857], [6.169, 2.122, 23.332], [0.919, 4.709, 24.424], [7.917, 3.237, 23.043], [9.507, 6.5, 17.984], [2.67, 7.375, 23.326], [7.994, 5.856, 20.685], [4.428, 11.214, 22.844], [6.199, 1.855, 21.139], [2.67, 8.811, 24.852], [4.425, 5.965, 22.845], [4.42, 4.708, 24.427], [3.101, 7.704, 17.606], [9.661, 7.101, 21.08], [0.868, 10.929, 20.685], [7.92, 8.488, 23.04], [9.508, 9.823, 20.56], [4.336, 6.012, 15.874], [7.919, 5.961, 22.846], [2.654, 8.447, 19.546], [9.881, 8.314, 19.126], [2.555, 3.152, 19.347], [4.422, 8.489, 23.038], [9.667, 2.122, 23.329], [2.642, 9.902, 21.026], [0.911, 4.37, 19.156], [4.945, 0.654, 16.467], [6.225, 7.159, 21.25], [7.919, 11.212, 22.847], [6.356, 3.139, 19.361], [6.169, 5.999, 24.804], [9.652, 1.825, 21.167], [1.072, 7.13, 19.313], [6.338, 5.759, 17.702], [0.918, 11.214, 22.842], [9.752, 3.15, 19.462], [9.673, 8.81, 24.852], [4.348, 11.164, 20.755], [4.423, 9.958, 24.427], [0.917, 3.237, 23.035], [0.913, 5.722, 20.706], [8.549, 4.643, 15.95], [2.677, 1.898, 21.139], [4.481, 2.204, 19.346], [6.171, 7.372, 23.33], [4.42, 3.239, 23.037], [9.669, 7.373, 23.328], [6.17, 0.748, 24.805], [2.671, 0.751, 24.795], [3.932, 5.104, 18.646], [2.668, 3.561, 24.85], [7.836, 7.223, 15.936], [4.352, 5.703, 20.795], [2.694, 7.096, 21.206], [9.67, 3.56, 24.854], [1.033, 9.6, 19.098], [9.321, 8.645, 14.113], [9.623, 4.593, 20.964], [6.076, 8.543, 19.765], [4.59, 7.302, 19.591], [7.837, 7.887, 13.744], [8.467, 0.554, 11.957], [0.839, 7.272, 12.142], [8.772, 3.27, 12.052], [7.059, 10.015, 19.011], [9.778, 1.652, 15.99], [9.07, 9.176, 17.525], [6.512, 8.814, 14.478], [7.943, 9.726, 10.47], [0.967, 1.862, 19.303], [2.985, 2.695, 17.253], [6.974, 3.548, 14.072], [7.228, 9.525, 16.699], [6.168, 9.715, 21.218], [7.698, 7.569, 19.416], [8.078, 4.523, 18.961], [8.078, 5.875, 17.118], [5.741, 8.159, 17.678], [0.58, 0.549, 15.962], [4.467, 9.696, 19.352], [4.549, 2.336, 16.474], [9.829, 2.701, 17.435], [6.117, 4.652, 20.674], [4.483, 6.545, 17.49], [7.598, 8.315, 11.89], [5.908, 3.124, 17.306]]}, "run_times": ["melt and quench of 2 cells with the learned potential PET-MAD, 64 runs (174 atoms): 2,205 to 5,605 s each on 4 vCPUs (AMD EPYC, Intel Xeon).", "r²SCAN relaxation, 128 runs (174 atoms): 479 to 16,549 s each on 16 vCPUs (AMD EPYC, Intel Xeon).", "HSE06 single point, 4 runs (174 atoms): 662 to 1,140 s each on 16 vCPUs (AMD EPYC, Intel Xeon)."]}